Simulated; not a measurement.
{"formula": "C12H14N2O5", "space_group": "P-1", "property": "relaxed structure and formation energy", "method": {"name": "r²SCAN+rVV10", "program": "dft", "known_error": "On molecular and organic crystals with hydrogen in our tests, none with a Hubbard U, it put 14 formation energies 0.1 eV per atom below their measured enthalpies, and made volumes 5% too small, on average. Its competing phases and elements may have used any of our builds. Put on one zero, their energies agreed within 0.13 meV per atom in nine of ten, but about one magnetic run in fifty ended in another state."}, "notes": ["The hull is built from a list of measured and predicted phases of these elements, in the same method. Most of those were relaxed by a learned potential and then loosely by DFT, which in a few left the potential's cell as it was.", "The formation energy leaves out zero-point energy, which matters with so much hydrogen.", "An organic compound can lie far above the hull and still keep, since its bonds change only over high barriers.", "The groups are judged by their atoms' distances, and leave out bonds to metals.", "A label such as C1 counts that element's sites, in the structure's order.", "The formation energy is relative to graphite, H₂ molecules, O₂ molecules and N₂ molecules.", "Our list of phases has no other structure of this formula, so none was compared.", "The gap in r²SCAN+rVV10 is typically 20 to 30% too narrow, by our tests."], "values": {"formation_energy_eV_per_atom": -0.4, "energy_above_hull_meV_per_atom": 157, "cohesive_energy_eV_per_atom": 4.92, "band_gap_eV": 3.64, "gap_is_direct": false, "least_direct_gap_eV": 3.68, "density_g_per_cm3": 1.53, "volume_Å3_per_atom": 8.73, "magnetic_order": "none", "covalent_groups_of_non_metals_per_formula_unit": {"C12H12N2O4": 1, "H2O": 1}, "dimensions_of_bonding": 1, "is_polar": false, "nearest_neighbours_Å": {"H–O": 0.98, "C–H": 1.08, "C–O": 1.23, "C–N": 1.34, "C–C": 1.39}, "neighbours": {"C1 and C10": "2 H at 1.09 Å (107° apart), 1 N at 1.45 Å and 1 C at 1.52 to 1.53 Å (N–C–C 114°)", "C2 and C12": "2 O at 1.23 to 1.30 Å (125 to 127° apart) and 1 C at 1.52 to 1.53 Å", "C3, C5, C9 and C11": "1 H at 1.08 Å and 2 C at 1.39 to 1.40 Å (C–C–C 116 to 122°)", "C4 and C8": "2 C at 1.39 to 1.40 Å and 1 N at 1.39 Å", "C6": "3 H (2 at 1.09 and 1 at 1.10 Å) and 1 C at 1.47 Å", "C7": "2 N at 1.34 Å and 1 C at 1.47 Å", "H1 and H5": "1 O at 0.98 Å, facing 1 O at 1.78 to 1.85 Å (O–H···O 171 to 174°)", "H2, H3, H4, H6, H7, H8, H10, H11, H12, H13 and H14": "1 C at 1.08 to 1.10 Å", "H9": "2 O at 1.08 and 1.39 Å (177° apart)", "O1": "2 H at 0.98 Å (105° apart)", "O2 and O5": "1 C at 1.23 to 1.24 Å", "O3": "1 C at 1.27 Å and 1 H at 1.39 Å", "O4": "1 H at 1.08 Å and 1 C at 1.30 Å", "N1 and N2": "3 C at 1.34 to 1.45 Å"}, "lowest_mixture_of_other_formulas": [{"formula": "C", "share_of_atoms": 0.348}, {"formula": "(NH4)2CO3·H2O", "space_group": "Pnma", "share_of_atoms": 0.258, "formation_energy_eV_per_atom": -0.855, "structure_is_from": "OQMD"}, {"formula": "NH3·H2O", "space_group": "Pbca", "share_of_atoms": 0.212, "formation_energy_eV_per_atom": -0.675}, {"formula": "H2O", "space_group": "R-3", "share_of_atoms": 0.182, "formation_energy_eV_per_atom": -1.067, "structure_is_from": "the Materials Project"}], "energy_above_that_mixture_meV_per_atom": 157}, "structure": {"cell": {"a": 8.005, "b": 8.739, "c": 9.494, "alpha": 88.34, "beta": 72.91, "gamma": 65.9}, "sites": [["C", "2i", 0.0038, 0.2299, 0.306], ["C", "2i", 0.0622, 0.3762, 0.2684], ["C", "2i", 0.1369, 0.1034, 0.5837], ["C", "2i", 0.2148, 0.0262, 0.4397], ["C", "2i", 0.2308, 0.02, 0.6836], ["C", "2i", 0.2732, 0.961, 0.0476], ["C", "2i", 0.2857, 0.9579, 0.1989], ["C", "2i", 0.3789, 0.8737, 0.3976], ["C", "2i", 0.3959, 0.8673, 0.6412], ["C", "2i", 0.434, 0.3203, 0.8374], ["C", "2i", 0.474, 0.7904, 0.4968], ["C", "2i", 0.498, 0.5405, 0.1675], ["H", "2i", -0.0129, 0.6279, 0.1238], ["H", "2i", 0.0122, 0.2231, 0.6177], ["H", "2i", 0.0569, 0.7882, 0.7776], ["H", "2i", 0.1092, 0.7366, 0.5876], ["H", "2i", 0.1418, 0.6465, 0.9901], ["H", "2i", 0.183, 0.8979, 0.0377], ["H", "2i", 0.1738, 0.078, 0.7967], ["H", "2i", 0.2084, 0.0905, 0.0215], ["H", "2i", 0.2826, 0.4768, 0.2272], ["H", "2i", 0.3123, 0.364, 0.7935], ["H", "2i", 0.4146, 0.8916, 0.9673], ["H", "2i", 0.3802, 0.3017, 0.9535], ["H", "2i", 0.3954, 0.3252, 0.5373], ["H", "2i", 0.4658, 0.8073, 0.7222], ["O", "2i", 0.003, 0.6899, 0.0374], ["O", "2i", 0.0709, 0.4807, 0.7111], ["O", "2i", 0.2411, 0.3386, 0.2176], ["O", "2i", 0.3179, 0.5819, 0.2386], ["O", "2i", 0.3868, 0.6, 0.8946], ["N", "2i", 0.1611, 0.0735, 0.3132], ["N", "2i", 0.4194, 0.8366, 0.2468]], "relaxed_in": "r²SCAN+rVV10", "before_relaxation": {"source": "a measured one from the Crystallography Open Database", "space_group": "P-1", "cell": {"a": 8.117, "b": 8.848, "c": 9.674, "alpha": 89.02, "beta": 72.82, "gamma": 65.77}, "sites": [["C", "2i", 0.0006, 0.2338, 0.3124], ["C", "2i", 0.0571, 0.3789, 0.2809], ["C", "2i", 0.1379, 0.1062, 0.5824], ["C", "2i", 0.2128, 0.0288, 0.4404], ["C", "2i", 0.2314, 0.0227, 0.6787], ["C", "2i", 0.2643, 0.9623, 0.0542], ["C", "2i", 0.2777, 0.9597, 0.2038], ["C", "2i", 0.3722, 0.8759, 0.3969], ["C", "2i", 0.3923, 0.8696, 0.635], ["C", "2i", 0.4447, 0.32, 0.8373], ["C", "2i", 0.4673, 0.7929, 0.4933], ["C", "2i", 0.4903, 0.5398, 0.1737], ["H", "2i", 0.0003, 0.6273, 0.1134], ["H", "2i", 0.029, 0.2103, 0.6119], ["H", "2i", 0.052, 0.7826, 0.7633], ["H", "2i", 0.1016, 0.736, 0.5926], ["H", "2i", 0.1399, 0.6491, 0.9849], ["H", "2i", 0.1813, 0.91, 0.0467], ["H", "2i", 0.1848, 0.0709, 0.7773], ["H", "2i", 0.2113, 0.0781, 0.0329], ["H", "2i", 0.2877, 0.4936, 0.2424], ["H", "2i", 0.3314, 0.3557, 0.8041], ["H", "2i", 0.3915, 0.9005, 0.9842], ["H", "2i", 0.4058, 0.3013, 0.9408], ["H", "2i", 0.4228, 0.3104, 0.5366], ["H", "2i", 0.4517, 0.8169, 0.7048], ["O", "2i", 0.0081, 0.6857, 0.0329], ["O", "2i", 0.0719, 0.481, 0.7046], ["O", "2i", 0.2359, 0.3402, 0.2381], ["O", "2i", 0.3151, 0.5804, 0.2458], ["O", "2i", 0.3912, 0.5995, 0.8873], ["N", "2i", 0.1579, 0.0763, 0.3164], ["N", "2i", 0.4095, 0.8379, 0.2484]]}}, "measured": ["Measured at 173 K: a = 8.117 Å, b = 8.848 Å, c = 9.674 Å, α = 89.02°, β = 72.82° and γ = 65.77° (Zeitschrift für Kristallographie - New Crystal Structures 224, 515, 2009; COD 8102497). The relaxed volume is 4.1% smaller. In the measured cell, the relaxed fractional coordinates put every atom within 0.24 Å of its measured place."], "notes_on_the_results": {"notes": ["DFT reaches this structure both by itself and after a learned potential has taken the relaxation's first steps. No distortion of lower symmetry was looked for, except any that an order of spins or orbitals brings, so the crystal may be unstable against one.", "The strongest bonds, judged by their lengths, form chains and separate H₂O groups, and the shortest contact between those is H–O at 1.78 Å. Between atoms other than H it is O–O at 2.75 Å.", "No moments survive from a start with parallel spins.", "The band gap is indirect, from the zone-boundary point k = (0, 0.5, 0) to the zone-boundary point k = (0.5, 0.5, 0). The least direct gap lies at a point near k = (0.09, −0.45, 0.04). Here k is in the reciprocal axes of the conventional cell."]}, "run_times": {"relaxation_and_ground_state": ["The learned potential PET-MAD, first guess at the structure, which DFT may not use (66 atoms): 54 s on 4 vCPUs (AMD EPYC).", "r²SCAN+rVV10 single point, 2 runs (66 atoms, 18 k-points, spin-polarised): 18 to 20 s each on 16 vCPUs (Intel Xeon).", "r²SCAN+rVV10 relaxation, 3 runs (66 atoms): from 21 s (12 k-points, 12 steps) to 64 s (18 k-points, 14 steps) on 16 vCPUs (Intel Xeon), summing to 2.1 min.", "r²SCAN+rVV10 single point with band energies, 3 runs (66 atoms, 18 k-points): from 12 s (bands at 45 k-points) to 47 s (bands at 97 k-points) on 16 vCPUs, summing to 97 s.", "Together these used 73 vCPU-minutes."]}}